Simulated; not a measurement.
{"formula": "MnInCl2F", "space_group": "P4/mmm", "property": "refractive index and optical absorption", "method": {"name": "r²SCAN+U by independent particles, moved to HSE06's gap, without excitons, local fields, phonons or spin–orbit coupling", "program": "dft", "known_error": "We have no test on magnets, and in our tests on 54 other crystals with direct gaps over 1.2 eV, it missed the refractive index measured below the gap by 3% on average."}, "notes": ["In a magnet one shift for all transitions is crude, and those within an ion's own shell, which colour many such crystals, are missing.", "Spin–orbit coupling, which is left out, may change the gap and this spectrum.", "The onsets share the error of HSE06's gap. We have no test on such magnets, and in our tests on 44 magnetic insulators of 3d metals HSE06 missed the measured gap by 0.7 eV on average.", "The remaining notes are on the crystal's structure and ground state.", "In our tests on five chlorides and bromides, the gap in r²SCAN with a U was up to 1.5 eV too narrow. We have tested no fluoride, whose gap may be several eV too narrow.", "r²SCAN+U can choose the wrong magnetic order, or give one to a crystal that really has none."], "values": {"refractive_index_at_long_wavelengths": 2.06, "electronic_permittivity": 4.25, "refractive_index_at_589_nm": 2.17, "refractive_index_at_589_nm_by_polarisation": {"across c": 2.16, "along c": 2.19}, "birefringence_at_long_wavelengths": 0.009, "birefringence_at_589_nm": 0.03, "abbe_number": null, "onset_of_direct_absorption_at_1_per_μm_eV": 2.66, "onset_above_band_gap_eV": 0.16, "onset_of_direct_absorption_at_10_per_μm_eV": 4.03, "direct_absorption_at_589_nm_per_μm": 0, "efficiency_of_an_ideal_solar_cell_0.5_μm_thick_by_direct_absorption_percent": 8.5}, "structure": {"cell": {"a": 5.195, "c": 4.047}, "sites": [["Mn", "1a", 0, 0, 0], ["In", "1d", 0.5, 0.5, 0.5], ["Cl", "2f", 0, 0.5, 0], ["F", "1b", 0, 0, 0.5]], "relaxed_in": "r²SCAN+U (U = 1.7 eV on Mn)", "starting_structure": "a calculated one from the Alexandria database"}, "ground_state": {"method": "r²SCAN+U", "program": "dft", "energy_above_hull_meV_per_atom": 29, "magnetic_order": "antiferromagnetic"}, "notes_on_the_results": {"notes": ["Every transition is moved up by 0.36 eV, which makes the least direct gap 2.49 eV, as in HSE06. That is also its band gap.", "The transition across r²SCAN+U's least direct gap is forbidden or nearly so: its Kane energy 2|p|²/m is under 0.01 eV. The first transition at that point whose mean Kane energy is 1 eV or more lies 0.09 eV higher.", "Some polarisation reaches 1 per μm at 2.59 eV, and at 3.63 eV all of them do, a spread of 1.03 eV. By axis, it is first reached at 3.63 eV across c and 2.59 eV along c.", "Up to 9 eV, the mean ε₂, smoothed by 0.1 eV, has peaks of 5.6 at 5.0 eV and 5.6 at 6.4 eV.", "The mean index rises by 0.1140 from 656 to 486 nm, for an Abbe number of 10.2, which doesn't count, since the crystal absorbs at or near those wavelengths.", "Sunlight (AM1.5G) offers 6.3 mA/cm² above the band gap of 2.49 eV, of which a film 500 nm thick on a mirror, with no reflection at its front, absorbs 4.2. With only the radiative loss of a perfect absorber with that gap, a film's efficiency would be 8.5%."]}, "run_times": {"this_property": ["HSE06 single point, 2 runs (10 atoms, 32 k-points, spin-polarised): 8 to 13 s each on 16 vCPUs.", "PBEsol+U single point (10 atoms, 16 k-points, spin-polarised): 8 s on 4 vCPUs (Intel Xeon).", "r²SCAN+U single point with independent-particle optics (10 atoms, 192 k-points, 48-point k-mesh for the optics, 101 bands, k·p interpolation between the k-points, spin-polarised): 82 s on 4 vCPUs (Intel Xeon).", "r²SCAN+U single point with independent-particle optics (10 atoms, 192 k-points, 1 k-point for the optics, 28 empty bands, spin-polarised): 27 s on 4 vCPUs (Intel Xeon).", "Together these used 13 vCPU-minutes."]}}